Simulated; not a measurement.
{"formula": "Rb2OsBr6", "space_group": "I4/mmm", "property": "orbital make-up of the electronic states", "method": {"name": "r²SCAN+rVV10, with Löwdin's projections of the states", "program": "our DFT code", "known_error": "In our tests on 61 crystals, our DFT code and VASP agreed within 0.05 eV on a centre and 1 point on a share nine times in ten, but another choice of orbitals often changes a share by 10 to 60% of itself, and typically moves a centre by 0.1 eV, or by 0.3 for an early metal's d and 0.7 for a metal's p."}, "notes": ["Our DFT code projects the states on free atoms' orbitals, made orthogonal by Löwdin's method, and our own script averages over energy, so counts and shares are approximate.", "A shell's centre is the mean energy of the middle 80% of its filled states, over all its element's atoms, and its marks are the means around their 10% and 90% points. Its count includes its share of the bonds, so a formally empty shell has one too.", "Energies are from the valence-band top, and states are counted down to −12 eV, or −17 for Rb 4p and Br 4p. A shell may have gaps between its marks, so its centre is a mean and needn't be a level. Weight in a distant band can pull a mark far out, and the centre too.", "The shares of the highest filled and the lowest empty state are means over any states that are degenerate with them. Those within 0.3 eV can differ, since a flatter band nearby can outweigh that state.", "The rest of the states lies in shells that aren't named, such as most elements' outer s, or in no orbital, as between the atoms. Most metals' empty p shells aren't projected on, so their neighbours' counts and shares take in part of that weight.", "These states are calculated without spin–orbit coupling, which would split Br 4p, Os 5d and Rb 4p, and could mix or swap the make-up of the band edges.", "The remaining notes are on the crystal's structure and ground state.", "The ground state's two gaps alone don't show whether spin–orbit coupling has inverted the bands.", "Without a U, the gap in r²SCAN+rVV10 of a compound with moments on an open d shell can be several times too narrow.", "With spin–orbit coupling a gap in r²SCAN+rVV10 is usually too narrow, unless the bands are inverted, so it needn't be nearer the real one than the gap without.", "The magnetic orders were compared without spin–orbit coupling, which is strong on Os, and can change which is lowest.", "r²SCAN+rVV10 can choose the wrong magnetic order, or give one to a crystal that really has none."], "caution": "The crystal's structure or ground state is in some doubt; see the notes after the results.", "values": {"filled_shells": {"Rb 4p": {"electrons_per_atom": 6.0, "centre_eV": -10.45, "lower_mark_eV": -10.5, "upper_mark_eV": -10.4}, "Os 5d": {"electrons_per_atom": 6.3, "centre_eV": -3.39, "lower_mark_eV": -5.1, "upper_mark_eV": -0.5}, "Br 4p": {"electrons_per_atom": 5.4, "centre_eV": -2.86, "lower_mark_eV": -4.9, "upper_mark_eV": -1.4}}, "shares_within_0.3_eV_of_the_valence_band_top_percent": {"Os 5d": 64, "Br 4p": 34, "the rest": 2}, "shares_within_0.3_eV_of_the_conduction_band_bottom_percent": {"Os 5d": 70, "Br 4p": 27, "the rest": 2}, "shares_of_the_highest_filled_state_percent": {"Os 5d": 62, "Br 4p": 37, "the rest": 1}, "shares_of_the_lowest_empty_state_percent": {"Os 5d": 72, "Br 4p": 23, "the rest": 4}}, "structure": {"cell": {"a": 7.491, "c": 9.884}, "sites": [["Rb", "4d", 0, 0.5, 0.25], ["Os", "2a", 0, 0, 0], ["Br", "4e", 0, 0, 0.249], ["Br", "8h", 0.2368, 0.2368, 0]], "relaxed_in": "r²SCAN+rVV10", "starting_structure": "a calculated one, made by putting other elements into a structure from the Materials Project or the Crystallography Open Database and relaxing it with the learned potential PET-OMat"}, "ground_state": {"method": "r²SCAN+rVV10", "program": "our DFT code", "energy_above_hull_meV_per_atom": 0, "magnetic_order": "antiferromagnetic"}, "notes_on_the_results": {"notes": ["The highest energy at which Rb 4p holds most of the states is −10.38 eV, and the next band begins 4.15 eV above that.", "The remaining notes are on the crystal's structure and ground state.", "The crystal's relaxation began in space group Fm-3m with 9 atoms in the primitive cell, and didn't keep that symmetry.", "By the formula's charges, its Os has four 5d electrons, and in an octahedron spin–orbit coupling usually leaves such an ion with no moment (J = 0). So the real crystal may well have no moments on Os, and no order of them. In our tests K₂OsBr₆ and Ba₂YIrO₆ kept their moments even with the coupling, though both are really non-magnetic (Warzanowski et al., doi:10.1103/PhysRevB.108.125120, 2023; and Hammerath et al., arXiv:1707.06027, 2017)."]}, "run_times": {"this_property": ["Our DFT code, r²SCAN+rVV10 single point with density of states (18 atoms, 48 k-points, 384-point k-mesh for the density of states, spin-polarised): 87 s on 16 vCPUs (Intel Xeon)."]}}